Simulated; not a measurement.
{"formula": "Ta2Pd9Ag", "space_group": "P4/mmm", "property": "Bader charges", "method": {"name": "r²SCAN, with Bader's analysis of the density", "program": "our DFT code", "known_error": "In our tests on over 100 crystals, our DFT code's and VASP's mean charges of an element differed by 0.01 e in the median, and by about 0.3 e at most, in perchlorates, where our DFT code's match a calculation with all the electrons."}, "notes": ["Sites are numbered by element in the order of the structure's list, and are given only where an element's atoms differ by 0.05 e or more.", "A Bader charge is not an oxidation state: in a salt it's usually smaller, and in an alloy it also counts how the atoms share the space.", "Our own script averages the atoms' charges, and gives any maximum of the density on a bond between two like atoms of a non-metal or metalloid to those atoms.", "Electrons between the atoms, as in an electride, count as an atom's unless the density has a maximum there.", "The values leave out spin–orbit coupling."], "values": {"mean_charges_e": {"Ta": 1.63, "Pd": -0.37, "Ag": 0.08}, "charges_of_unlike_sites_e": {"Pd1": -0.14, "Pd2": -0.48, "Pd3": -0.47, "Pd4": -0.33}, "mean_basin_volumes_Å3": {"Ta": 12.8, "Pd": 15.8, "Ag": 15.6}}, "structure": {"cell": {"a": 3.94, "c": 11.838}, "sites": [["Ta", "2g", 0, 0, 0.3255], ["Pd", "1c", 0.5, 0.5, 0], ["Pd", "2e", 0, 0.5, 0.5], ["Pd", "2h", 0.5, 0.5, 0.3386], ["Pd", "4i", 0, 0.5, 0.1754], ["Ag", "1a", 0, 0, 0]], "relaxed_in": "r²SCAN", "starting_structure": "a calculated one from the Alexandria database"}, "ground_state": {"method": "r²SCAN", "program": "our DFT code", "energy_above_hull_meV_per_atom": 0, "magnetic_order": "none"}, "run_times": {"this_property": ["Our DFT code, r²SCAN single point with Bader charges (12 atoms, 486 k-points): 34 s on 4 vCPUs (AMD EPYC)."]}}